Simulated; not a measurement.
{"formula": "Hg4OF6", "space_group": "P6_3mc", "property": "spontaneous polarisation and its reversal", "method": {"name": "r²SCAN, with a search for a non-polar structure from which the Berry phase could be followed, at 0 K", "program": "The DFT code, with our own scripts for that search", "known_error": "In our tests on eight crystals a second program repeated the reference's energy within about 4 meV per atom, but those references all had sound paths to their crystals, and lay less than 200 meV per atom above them."}, "notes": ["The reference was relaxed with its symmetry held, and is given with its own axes, origin and order of sites.", "Of five far references that were found, DFT was given only the two that a learned potential, PET-OMat, chose after relaxing each itself. No value here is the potential's.", "References were sought only in the crystal's primitive cell. An antipolar order that needs a larger cell wasn't tried, and could lie far lower, even below the crystal.", "The values leave out spin–orbit coupling.", "The remaining notes are on the crystal's structure and ground state.", "With spin–orbit coupling a gap in r²SCAN is usually too narrow, so it needn't be nearer the real one than the gap without."], "caution": "Some of these results are doubtful; see the notes after them.", "structure": {"cell": {"a": 7.768, "c": 6.041}, "sites": [["Hg", "2b", "1/3", "2/3", 0], ["Hg", "6c", 0.1823, 0.8177, 0.474], ["O", "2b", "1/3", "2/3", 0.349], ["F", "6c", 0.1269, 0.8731, 0.0764], ["F", "6c", 0.4613, 0.5387, 0.7495]], "relaxed_in": "r²SCAN", "starting_structure": "a measured one from the Crystallography Open Database"}, "values": {"spontaneous_polarisation_μC_per_cm2": null, "switching_barrier_upper_bound_meV_per_atom": null, "polar_well_depth_upper_bound_meV_per_atom": null, "ideal_switching_field_upper_bound_MV_per_cm": null, "reference_energy_above_the_crystal_meV_per_atom": 135, "reference_structure": {"space_group": "P6_3/mmc", "cell": {"a": 8.044, "c": 5.326}, "sites": [["Hg", "2c", "1/3", "2/3", 0.25], ["Hg", "6h", 0.8189, 0.6378, 0.25], ["O", "2d", "1/3", "2/3", 0.75], ["F", "6g", 0.5, 0, 0], ["F", "6h", 0.1323, 0.2646, 0.25]]}}, "ground_state": {"method": "r²SCAN", "program": "dft", "energy_above_hull_meV_per_atom": 0, "magnetic_order": "none"}, "notes_on_the_results": {"notes": ["No polarisation or barrier is given. The reference is a non-polar structure halfway to the reversed crystal, but it has no gap, or one under 0.15 eV, in r²SCAN (whose gaps are usually too narrow). Each atom is taken straight to a nearby place of its kind in the reversed copy, so routes on which a group turns far, and most on which layers slide, aren't tried.", "With no firm path to it, a reference this high says little of how firmly the crystal is polar, and no depth is given for the polar well.", "The search went on to far references, which take a large shear, or a shift of over 1.2 Å for some atom or 0.56 Å as a root mean square. Their paths' values are printed only for comparison, since a real crystal may well not switch by so long a route.", "A far one, in space group C2/c, lies 24.1 meV per atom above the crystal. Its unrelaxed path's barrier is 449 meV per atom, and it carries 50.4 μC/cm².", "A far one, in space group Cmce, lies 116 meV per atom above the crystal. It gives no firm polarisation, since it has no gap, or one under 0.15 eV, in r²SCAN (whose gaps are usually too narrow). Followed across the little gap that is left, its path gives a polarisation of 50.4 μC/cm² along −c and a barrier of 116 meV per atom, which are too unsure to be given as values.", "The remaining notes are on the crystal's structure and ground state.", "At its size, the gap in r²SCAN is typically 20 to 40% too narrow, by our tests, and can be under half the real one."]}, "run_times": {"this_property": ["r²SCAN relaxation, 9 runs (22 atoms): from 7 s (72 k-points, 2 steps) to 40 s (64 k-points, 15 steps) on 16 vCPUs (AMD EPYC), summing to 2.7 min.", "The learned potential PET-OMat, screening of polarisation-switching paths (22 atoms, 5 paths): 23 s on 4 vCPUs (Intel Xeon).", "r²SCAN single point with band energies, 3 runs (22 atoms, 80 k-points): from 7 s (bands at 10 k-points) to 18 s (bands at 129 k-points) on 16 vCPUs (AMD EPYC), summing to 40 s.", "r²SCAN single point with band energies (22 atoms, 80 k-points, bands at 4 k-points): 20 s on 4 vCPUs (AMD EPYC).", "r²SCAN single point with Berry-phase polarisation, 17 runs (22 atoms): from 20 s (80 k-points) to 42 s (96 k-points) on 4 vCPUs (AMD EPYC), summing to 10 min.", "r²SCAN single point with Berry-phase polarisation, 5 runs (22 atoms, 80 k-points): 10 to 16 s each on 16 vCPUs (AMD EPYC), summing to 65 s.", "Together these used 1.9 vCPU-hours."]}}